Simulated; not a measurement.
{"material": "amorphous Zn₄₀Sn₃₃Ga₂₇ oxide", "family": "amorphous oxide semiconductors", "design": {"base": "Sn", "second": "Ga", "second_percent": 27, "third": "Zn", "third_percent": 40, "fourth": null, "fourth_percent": 0}, "nominal_atomic_percent": {"Ga": 10.95, "O": 59.43, "Sn": 13.39, "Zn": 16.23}, "method": "One cell of this glass, which learned potentials quenched from the melt and DFT then relaxed. One cell's values scatter about the glass's. Springs kept the hot anions from pairing. So fast a quench leaves more disorder than a real glass has, and the composition may really crystallise or unmix. VASP then calculated the cells in r²SCAN+rVV10 at one k-point, without spin. A cell counts as relaxed if no force is over 0.15 eV/Å. A learned potential proposes how the ions follow a strain or a field, and directions in which it slides are pinned. That can leave one cell's modulus a fifth too high. The moduli are Voigt's averages, an upper bound. Neighbours are counted within 1.32 times the cation's usual distance to its three nearest anions, and their means are over the cations. The mean bond length averages each kind of bond's median. The formation energy is from the elements' crystals and molecules, whose runs had their own cutoff and k-meshes, with no correction. The electrons' responses are plain r²SCAN's. The spectrum is of independent electrons on a finer mesh, with the empty bands raised by HSE06's shift. Tauc's line is fitted where α is 30,000 to 200,000 per cm, and no gap is given where it ends well below the cells' lowest transitions. The index is at 633 nm, from ε∞ in a finite field, with that spectrum's dispersion.", "check_against_measurements": {"summary": "Against measurements on dense films and bulk glasses of oxides and oxynitrides, this method's mean error, and its root-mean-square error in a change, were: density 1% low and 5% (45 cases); Young's modulus 18% low and 21% (29 cases); index 1% high and 3% (34 cases); dielectric constant κ 3% low and 37% (76 cases); Tauc gap 13% low and 23% (31 cases, and 1 with no value). Over amorphous materials of all sorts, they were 1% high and 2% for 50 bond lengths, and 1% high and 13% for 53 coordination numbers. No formation energy or thermal conductivity was compared.", "properties": {"density": {"bar": "met", "least_change_taken_as_resolved": "12%"}, "Young's modulus": {"bar": "missed, with an error in a change of 21% (23% among films), against a bar of 11% and 64% for predicting no change", "least_change_taken_as_resolved": "26%"}, "refractive index": {"bar": "missed, with an error in a change of 4.1% among films, against a bar of 3.5% and 19% for predicting no change", "least_change_taken_as_resolved": "7%"}, "dielectric constant κ": {"bar": "missed, with an error in a change of 37% (45% among films), against a bar of 15% and 90% for predicting no change", "least_change_taken_as_resolved": "57%"}, "mean bond length": {"bar": "missed, with an error in a change of 2.7% among films, against a bar of 2% and 22% for predicting no change", "least_change_taken_as_resolved": "4%"}, "mean coordination number": {"bar": "missed, with an error in a change of 13% (15% among films), against a bar of 10% and 69% for predicting no change", "least_change_taken_as_resolved": "17%"}}}, "atoms_in_the_cell": {"Ga": 10, "O": 57, "Sn": 13, "Zn": 16}, "density_g_per_cm3": 5.85, "youngs_modulus_gpa": 107.405, "mean_coordination": 4.897, "mean_bond_length_angstrom": 1.997, "formation_energy_ev_per_atom": -1.747, "bulk_modulus_gpa": 71.095, "shear_modulus_gpa": 43.024, "failures": [], "structure_from_the_learned_potential": {"cubic_cell_side_angstrom": 10.611, "positions_angstrom": {"Ga": [[6.168, 2.262, 7.535], [9.64, 10.544, 4.229], [2.701, 10.202, 9.397], [5.822, 9.91, 8.437], [2.137, 3.544, 7.163], [2.922, 4.82, 10.095], [6.406, 8.721, 4.921], [0.088, 5.137, 0.963], [7.629, 5.37, 5.277], [5.382, 5.418, 7.526]], "O": [[2.541, 1.768, 6.057], [7.053, 8.6, 3.126], [3.719, 3.511, 0.427], [2.128, 0.645, 0.199], [7.149, 5.663, 3.321], [4.024, 0.063, 8.218], [10.087, 6.482, 2.11], [5.547, 8.812, 9.89], [1.061, 3.627, 1.562], [10.185, 0.896, 5.853], [1.75, 2.188, 8.417], [6.135, 2.807, 3.429], [1.059, 7.13, 7.481], [3.215, 4.347, 5.873], [4.892, 7.507, 1.332], [7.364, 7.321, 5.643], [2.108, 4.982, 8.475], [1.675, 7.0, 4.639], [8.367, 3.702, 4.722], [2.267, 8.649, 2.212], [6.437, 1.027, 8.853], [7.518, 7.527, 0.715], [10.258, 4.558, 9.877], [7.855, 2.044, 6.728], [9.518, 7.221, 9.043], [9.096, 3.985, 1.83], [5.512, 9.55, 6.41], [2.141, 9.629, 6.312], [2.608, 8.364, 9.602], [8.756, 1.346, 3.355], [10.349, 8.853, 4.141], [4.693, 7.847, 4.283], [5.443, 3.712, 8.342], [6.578, 2.374, 0.87], [3.997, 5.264, 3.424], [3.545, 2.6, 3.136], [9.302, 1.17, 8.82], [7.845, 10.185, 0.601], [3.499, 0.13, 4.241], [4.219, 6.756, 6.855], [0.638, 2.963, 4.136], [6.269, 5.016, 0.642], [6.721, 6.453, 8.398], [0.126, 8.854, 0.457], [7.609, 9.352, 8.113], [0.929, 10.315, 8.675], [7.813, 10.424, 5.196], [0.691, 0.611, 3.018], [5.365, 1.775, 5.872], [9.001, 5.771, 6.736], [9.703, 8.948, 6.819], [5.976, 4.775, 5.861], [2.001, 5.869, 0.724], [4.321, 5.954, 9.417], [0.368, 3.991, 6.878], [9.89, 1.502, 0.683], [4.887, 10.421, 1.94]], "Sn": [[8.248, 7.517, 7.477], [7.183, 3.978, 2.079], [10.258, 2.456, 2.401], [0.743, 8.306, 5.851], [0.494, 1.483, 9.759], [3.925, 0.128, 6.176], [6.285, 9.223, 1.276], [5.957, 6.764, 10.262], [8.722, 0.183, 7.178], [7.323, 1.875, 4.768], [3.464, 6.258, 5.09], [10.537, 5.473, 8.163], [2.127, 1.612, 4.07]], "Zn": [[5.421, 6.53, 2.907], [3.815, 9.22, 3.136], [0.529, 8.424, 9.199], [4.65, 3.545, 4.729], [8.947, 8.681, 0.076], [8.325, 7.106, 2.531], [1.149, 10.101, 1.452], [1.154, 0.678, 7.006], [2.936, 7.001, 8.245], [4.961, 1.708, 2.037], [7.927, 1.275, 10.36], [0.771, 7.631, 2.815], [5.47, 3.442, 10.25], [2.854, 4.18, 2.135], [9.965, 3.138, 5.597], [2.944, 7.583, 0.748]]}}, "structure_relaxed_by_dft": {"cubic_cell_side_angstrom": 10.602, "positions_angstrom": {"Ga": [[6.156, 2.278, 7.516], [9.628, 10.521, 4.23], [2.715, 10.203, 9.422], [5.816, 9.913, 8.426], [2.147, 3.54, 7.163], [2.941, 4.786, 10.092], [6.419, 8.742, 4.917], [0.074, 5.105, 0.971], [7.634, 5.382, 5.266], [5.381, 5.436, 7.52]], "O": [[2.527, 1.777, 6.062], [7.068, 8.623, 3.121], [3.758, 3.484, 0.45], [2.136, 0.654, 0.242], [7.155, 5.672, 3.315], [4.019, 0.078, 8.216], [10.085, 6.431, 2.156], [5.537, 8.81, 9.881], [1.064, 3.558, 1.51], [10.181, 0.897, 5.848], [1.795, 2.196, 8.451], [6.122, 2.818, 3.42], [1.058, 7.123, 7.475], [3.22, 4.365, 5.874], [4.894, 7.509, 1.337], [7.362, 7.329, 5.644], [2.101, 4.986, 8.481], [1.677, 6.996, 4.646], [8.357, 3.704, 4.707], [2.271, 8.633, 2.223], [6.443, 1.044, 8.839], [7.518, 7.525, 0.72], [10.229, 4.546, 9.86], [7.849, 2.054, 6.714], [9.514, 7.219, 9.043], [9.092, 3.951, 1.805], [5.506, 9.555, 6.408], [2.138, 9.626, 6.324], [2.609, 8.355, 9.612], [8.74, 1.343, 3.356], [10.323, 8.814, 4.142], [4.705, 7.853, 4.287], [5.415, 3.721, 8.323], [6.594, 2.377, 0.865], [4.0, 5.273, 3.418], [3.53, 2.616, 3.139], [9.319, 1.227, 8.804], [7.841, 10.181, 0.568], [3.48, 0.128, 4.241], [4.214, 6.777, 6.855], [0.639, 2.98, 4.118], [6.287, 5.017, 0.624], [6.726, 6.469, 8.396], [0.127, 8.798, 0.495], [7.613, 9.358, 8.113], [0.93, 10.319, 8.707], [7.795, 10.416, 5.197], [0.682, 0.59, 3.046], [5.349, 1.78, 5.855], [9.008, 5.772, 6.725], [9.7, 8.953, 6.822], [5.975, 4.783, 5.853], [2.015, 5.825, 0.758], [4.323, 5.949, 9.417], [0.361, 3.962, 6.893], [9.887, 1.439, 0.701], [4.896, 10.434, 1.941]], "Sn": [[8.25, 7.526, 7.473], [7.177, 3.985, 2.08], [10.247, 2.428, 2.401], [0.743, 8.304, 5.852], [0.514, 1.515, 9.779], [3.912, 0.135, 6.176], [6.29, 9.23, 1.272], [5.956, 6.77, 10.261], [8.719, 0.206, 7.186], [7.308, 1.88, 4.758], [3.473, 6.267, 5.087], [10.531, 5.468, 8.153], [2.122, 1.619, 4.073]], "Zn": [[5.432, 6.539, 2.912], [3.822, 9.218, 3.125], [0.541, 8.416, 9.209], [4.647, 3.558, 4.715], [8.944, 8.673, 0.047], [8.335, 7.121, 2.532], [1.135, 10.079, 1.464], [1.144, 0.686, 7.03], [2.935, 7.001, 8.25], [4.922, 1.738, 1.995], [7.936, 1.289, 10.345], [0.777, 7.61, 2.816], [5.507, 3.439, 10.221], [2.839, 4.196, 2.135], [9.956, 3.146, 5.584], [2.943, 7.558, 0.766]]}}, "run_times": ["melt and quench on the learned potential PET-MAD-S 1.6 (with VASP's single points, to correct its pressure), 6 runs (96 to 101 atoms): 2,144 to 2,840 s each on 16 vCPUs (AMD EPYC, Intel Xeon).", "r²SCAN+rVV10 relaxation in VASP, 6 runs (96 to 101 atoms): 731 to 6,831 s each on 16 vCPUs (AMD EPYC, Intel Xeon).", "r²SCAN response to a field in VASP, 4 runs (96 to 101 atoms): 1,257 to 3,035 s each on 16 vCPUs (AMD EPYC, Intel Xeon).", "r²SCAN+rVV10 force constants in VASP, 4 runs (96 to 101 atoms): 1,535 to 2,644 s each on 16 vCPUs (AMD EPYC, Intel Xeon).", "r²SCAN+rVV10 elastic constants in VASP, 6 runs (96 to 101 atoms): 2,617 to 3,182 s each on 16 vCPUs (AMD EPYC).", "HSE06 levels in VASP, 4 runs (96 to 101 atoms): 271 to 353 s each on 16 vCPUs (AMD EPYC, Intel Xeon).", "r²SCAN optical spectrum in VASP, 4 runs (96 to 101 atoms): 1,109 to 2,134 s each on 16 vCPUs (AMD EPYC, Intel Xeon)."]}